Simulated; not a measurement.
{"formula": "Tl4HgCl4", "space_group": "I4/m", "property": "spin–orbit splittings at the band edges", "method": {"name": "r²SCAN with spin–orbit coupling", "program": "dft", "known_error": "In our tests on 11 semiconductors with no atom heavier than tellurium, r²SCAN's split-off energies were typically 5% under the measured ones (in Carrier and Wei, arXiv:cond-mat/0403409), while its gaps are usually too narrow, and its spin splittings have had only one test against measurement (Sakano et al., arXiv:1205.3005)."}, "notes": ["The bands, and so the gap, were made self-consistent with spin–orbit coupling, with no atom moved.", "The crystal has an inversion, which with time reversal keeps every level twofold, so no band's spins are split.", "The ground state's gap with the coupling is from another run, whose band edges were sought in another way.", "Coordinates of k are in the reciprocal axes of the conventional cell.", "The remaining notes are on the crystal's structure and ground state.", "Without spin–orbit coupling, the gap in r²SCAN+rVV10 of a halide of Tl or Pb is typically about 10% too narrow.", "With spin–orbit coupling a gap in r²SCAN+rVV10 is usually too narrow, so it needn't be nearer the real one than the gap without."], "structure": {"cell": {"a": 9.983, "c": 6.253}, "sites": [["Tl", "8h", 0.1117, 0.3079, 0], ["Hg", "2a", 0, 0, 0], ["Cl", "8h", 0.1905, 0.5952, 0]], "relaxed_in": "r²SCAN+rVV10", "starting_structure": "a calculated one from the Alexandria database"}, "values": {"r²SCAN_gap_without_the_coupling_eV": 2.33, "r²SCAN_gap_with_the_coupling_eV": 2.02, "valence_top_at": "zone-boundary point k = (0.5, 0.5, 0.5)", "conduction_bottom_at": "near k = (0, 0, 0.5)", "valence_spin_splitting_meV": 0, "valence_spin_splitting_coefficient_α_eV_Å": 0, "conduction_spin_splitting_meV": 0, "conduction_spin_splitting_coefficient_α_eV_Å": 0}, "ground_state": {"method": "r²SCAN+rVV10", "program": "dft", "energy_above_hull_meV_per_atom": 116, "magnetic_order": "none"}, "notes_on_the_results": {"notes": ["Without the coupling, neither edge is a threefold level that lies clear of the other bands, so no split-off energy is given."]}, "run_times": {"this_property": ["r²SCAN single point, 2 runs (9 atoms): 7 s (32 k-points) and 16 s (160 k-points) on 4 vCPUs (Intel Xeon).", "r²SCAN single point with band energies, 3 runs (9 atoms, 32 k-points): from 11 s (bands at 15 k-points) to 18 s (bands at 47 k-points) on 4 vCPUs (Intel Xeon), summing to 42 s.", "r²SCAN+SOC single point with band energies (9 atoms, 32 k-points, with a search for the band edges over many further k-points): 11 s on 16 vCPUs (Intel Xeon).", "Together these used 7.3 vCPU-minutes."]}}